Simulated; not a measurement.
{"formula": "LaCuTa2O7Cl", "space_group": "P4/mmm", "property": "magnetic ground state among collinear orders", "method": {"name": "r²SCAN", "program": "dft", "known_error": "On insulators without a U in our tests, it told rightly whether a magnet has a net moment or is an antiferromagnet in 124 of 135, missed measured ordered moments by 0.4 μB on average, and gave an order to 9 of 22 that really have none."}, "notes": ["The moments are spins alone, and a site's is that within a sphere whose radius is about 0.4 of its atom's shortest bond.", "A label such as O2 counts that element's sites, in the structure's order.", "The values with spin–orbit coupling rest on a further run, with no atom moved and the spins started along c. All the others leave it out."], "caution": "Some of these results are doubtful; see the notes after them.", "structure": {"cell": {"a": 3.868, "c": 11.745}, "sites": [["La", "1a", 0, 0, 0], ["Cu", "1d", 0.5, 0.5, 0.5], ["Ta", "2h", 0.5, 0.5, 0.1929], ["O", "1c", 0.5, 0.5, 0], ["O", "2h", 0.5, 0.5, 0.3446], ["O", "4i", 0, 0.5, 0.1558], ["Cl", "1b", 0, 0, 0.5]], "relaxed_in": "r²SCAN", "starting_structure": "a calculated one from the Materials Project"}, "values": {"magnetic_order": "antiferromagnetic", "kind_of_order_is_decided_in_this_method": true, "net_moment_μB_per_formula_unit": 0.0, "site_moments_μB": {"Cu": [0.6, -0.6], "O2": [0.04, -0.04]}, "with_spin_orbit": {"sizes_of_spin_moments_μB": {"Cu": 0.6}}, "without_it_on_the_same_k_points": {"sizes_of_spin_moments_μB": {"Cu": 0.6}}, "list_of_orders": [{"order": "the ground state's order (spins opposed in half of the Cu–Cu pairs at 3.87 Å, all at 5.47 Å and all at 11.74 Å)", "energy_meV_per_magnetic_atom": -26}, {"order": "spins opposed in half of the Cu–Cu pairs at 3.87 Å, all at 5.47 Å and none at 11.74 Å", "energy_meV_per_magnetic_atom": -26}, {"order": "spins opposed in none of the Cu–Cu pairs at 3.87 Å, none at 5.47 Å and all at 11.74 Å", "energy_meV_per_magnetic_atom": -0.8}, {"order": "parallel spins", "energy_meV_per_magnetic_atom": 0}]}, "ground_state": {"method": "r²SCAN", "program": "dft", "energy_above_hull_meV_per_atom": 56}, "notes_on_the_results": {"notes": ["By their coarse meshes of k-points, the list's energies can be several meV off.", "Spins are opposed in half of the Cu–Cu pairs at 3.87 Å and in all at 5.47 Å. The spins form alternating (101) layers, 3.7 Å apart. The pairs that Cl bridges at over 140° are Cu–Cl–Cu at 5.47 Å (180°), all opposed.", "This is the lowest state found from 11 collinear starts. The list's distances and energies, per Cu, are from rougher runs with fewer k-points, on the structure relaxed from parallel spins. With the full k-points, and relaxed only where that promised a gain, this state lies 28 meV per Cu below parallel spins. The list leaves out further states, from +5.4 up. In the list, the states at −0.8 and 0 are metals.", "Without a U, the gap in r²SCAN of a compound with moments on an open d shell can be several times too narrow."]}}